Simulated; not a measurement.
{"property": "charge levels of a point defect", "host": "zinc-blende GaP", "formula": "GaP", "space_group": "F-43m", "defect": "a vacancy of Ga", "symbol": "v_Ga", "method": "The defects' values and the gaps are calculated by DFT, and not measured. The main ones are the hybrid HSE06's, with r²SCAN's beside them where those were obtained. The program is the DFT code (and for some runs version 0.2.0), a plane-wave PAW code, at 420 eV, with one mean-value k-point in each supercell. In every functional the cell is held at r²SCAN's lattice, and the host's sites and the distances between them are r²SCAN's. At each charge r²SCAN relaxed many starts in the small cell (sites, bonds made or broken, spins and random moves), and the best of those in the main cell. HSE06 then relaxed the best few at the charges that might be stable, with further starts where a carrier might settle on one atom. In the main cell the lowest states' energies add r²SCAN's change from that k-point to a 2×2×2 mesh. Charged cells have Kumagai and Oba's correction (Phys. Rev. B 89, 195205), by our own code, with the static permittivity. Band edges are the perfect crystal's in the same functional, a hybrid's from a coarse mesh plus r²SCAN's change to a fine one, and they aren't shifted to the measured gap. As a check of the size, r²SCAN's lowest structures were relaxed again in the large cell. There is no spin–orbit coupling, dispersion term or vibrational energy. Each run's spin is collinear and fixed. Open shells with no net spin were tried only on dangling bonds in a covalent crystal, or where some moments had turned over by themselves. Holes on separate anions were mostly tried only with parallel spins, so their net spin is undecided.", "known_error": "Against 60 measured levels of pairs, most of them in Si and none a deep one in an oxide, this method's HSE06 missed by 0.09 eV on average and by at most 0.42, so close levels or spins may be in the wrong order, and 14 of the 60 came out metastable or at or beyond a band's edge. Against 18 measured binding energies HSE06 missed by 0.21 eV on average and by at most 0.74, nearly always binding too strongly. Other functionals' values weren't checked against measurements. Levels in wide-gap oxides and nitrides are probably less sure, since they move with the share of exact exchange. The large cell moved about 95% of r²SCAN's levels and bindings by 0.09 eV or less, though it tends to move a layered host's further. Searching 61 defects again, with three times the random moves, found a lower state in HSE06 for 5 of them, by 0.2 to 0.5 eV, and at 7 of 183 stable charges.", "definitions": "Each charge has the lowest sites, shape and spin that were found for it, so a level may join states on unlike sites. Levels are thermodynamic. Stable charges, structures and unlabelled values are HSE06's. A level at or just beyond an edge is of a localised state, and may lie inside the real gap, above all where HSE06's is too narrow. Another functional's values are for the same charges, from its own valence band, and may lie outside its own gap. They're left out where no such state was obtained in it, or its lowest isn't counted. A state isn't counted if a carrier has over 30% of its weight spread on the far half of the atoms, so shallow, hydrogen-like levels are missing, and such a donor or acceptor shows as charged across the gap. Nor is one in which the host breaks down at an extreme charge, by joining its anions with more holes than the parts bring or by further atoms leaving their sites, though most that have a milder charge's shape do count, as do most pairs with v_O at +2. Such states weren't searched in full. A state's energy is its cell's less the perfect cell's, with its electrons exchanged at the valence band's top and no reservoir for its atoms. Its nearest atoms are in Å from its middle. An atom's moment is the spin in its share of the cell, which can be a neighbour's dangling bond's. A small v is a vacancy.", "notes_with_values_in_HSE06_unless_they_name_another_method": ["Some of these results are doubtful; see the notes after them."], "band_gap_eV": {"HSE06": 2.24, "r2SCAN": 1.84}, "stable_charges_in_HSE06": [0, -1, -2, -3], "charge_transition_levels": [{"transition": "(0/-1)", "above_valence_band_eV": {"HSE06": 0.58, "r2SCAN": 0.36, "r2SCAN_in_the_large_cell": 0.35}, "below_conduction_band_in_HSE06_eV": 1.65}, {"transition": "(-1/-2)", "above_valence_band_eV": {"HSE06": 0.78, "r2SCAN": 0.61, "r2SCAN_in_the_large_cell": 0.62}, "below_conduction_band_in_HSE06_eV": 1.46}, {"transition": "(-2/-3)", "above_valence_band_eV": {"HSE06": 1.1, "r2SCAN": 0.89, "r2SCAN_in_the_large_cell": 0.9}, "below_conduction_band_in_HSE06_eV": 1.13}], "states": [{"method": "HSE06, with r²SCAN's change to the finer mesh in its energy", "charge": 1, "stable_for_fermi_levels_eV": null, "net_spin_μB": 0, "structure": "A 4-fold site of Ga is empty.", "energy_eV": {"HSE06": 3789.137}, "of_which_Kumagai_Oba_correction_eV": -0.028}, {"method": "HSE06, with r²SCAN's change to the finer mesh in its energy", "charge": 0, "stable_for_fermi_levels_eV": [0.0, 0.58], "net_spin_μB": 3, "structure": "A 4-fold site of Ga is empty. Its largest moments, in μB, are 0.59 on P, 0.51 on P, 0.51 on P and 0.50 on P.", "energy_eV": {"HSE06": 3788.551}, "of_which_Kumagai_Oba_correction_eV": 0, "nearest_atoms": ["P -1.32 -1.32 1.32", "P 1.32 1.32 1.32", "P 1.32 -1.32 -1.32", "P -1.35 1.34 -1.34"], "next_state_found": {"method": "HSE06, with r²SCAN's change to the finer mesh in its energy", "higher_by_eV": {"HSE06": 0.1}, "net_spin_μB": 1, "structure": "A 4-fold site of Ga is empty. Its largest moments, in μB, are -0.70 on P, 0.43 on P, 0.43 on P and 0.43 on P. With opposed moments it may be a broken-symmetry stand-in, in which case the true spin state and the gaps to other spins may differ."}}, {"method": "HSE06, with r²SCAN's change to the finer mesh in its energy", "charge": -1, "stable_for_fermi_levels_eV": [0.58, 0.78], "net_spin_μB": 2, "structure": "A 4-fold site of Ga is empty. Its largest moments, in μB, are 0.47 on P, 0.47 on P and 0.41 on P.", "energy_eV": {"HSE06": 3789.135}, "of_which_Kumagai_Oba_correction_eV": 0.178, "nearest_atoms": ["P -1.22 1.23 -1.23", "P -1.25 -1.31 1.31", "P 1.32 1.27 1.32", "P 1.32 -1.33 -1.28"]}, {"method": "HSE06, with r²SCAN's change to the finer mesh in its energy", "charge": -2, "stable_for_fermi_levels_eV": [0.78, 1.1], "net_spin_μB": 1, "structure": "A 4-fold site of Ga is empty. Its largest moments, in μB, are 0.62 on P.", "energy_eV": {"HSE06": 3789.91}, "of_which_Kumagai_Oba_correction_eV": 0.554, "nearest_atoms": ["P -1.26 1.22 -1.22", "P 1.21 -1.28 -1.22", "P 1.21 1.22 1.27", "P -1.36 -1.37 1.37"]}, {"method": "HSE06, with r²SCAN's change to the finer mesh in its energy", "charge": -3, "stable_for_fermi_levels_eV": [1.1, 2.24], "net_spin_μB": 0, "structure": "A 4-fold site of Ga is empty.", "energy_eV": {"HSE06": 3791.014}, "of_which_Kumagai_Oba_correction_eV": 1.135, "nearest_atoms": ["P -1.23 1.23 -1.23", "P -1.24 -1.23 1.23", "P 1.23 -1.23 -1.24", "P 1.23 1.24 1.23"]}], "search": {"charges_tried": [-5, -4, -3, -2, -1, 0, 1, 2, 3], "r2SCAN_relaxations_in_the_small_cell": 573, "r2SCAN_relaxations_in_the_main_cell": 59, "HSE06_relaxations": 13}, "host_crystal": {"lattice": "relaxed in r²SCAN", "primitive_cell_Å": ["2.7255 -2.7255 0.0000", "-2.7255 0.0000 -2.7255", "2.7255 2.7255 0.0000"], "atoms_Å": ["Ga 0.0000 0.0000 0.0000", "P 1.3628 -1.3628 -1.3627"], "static_permittivity_in_r2SCAN_xx_yy_zz": [11.4, 11.4, 11.4], "supercells": {"small": {"atoms": 64, "nearest_image_Å": 10.9}, "main": {"atoms": 216, "nearest_image_Å": 16.4, "matrix": [[-3, -6, -3], [-3, 0, 3], [-3, 0, -3]], "k_point": [0.23, -0.23, -0.25]}, "large": {"atoms": 512, "nearest_image_Å": 21.8}}}, "notes_on_the_results": {"notes_with_values_in_HSE06_unless_they_name_another_method": ["v_Ga(0) has another spin within 0.1 eV, so its spin is undecided.", "In r²SCAN, at some Fermi levels, the atoms of v_Ga are lower as another defect of charge +3, which isn't counted. There: One P lies on a 4-fold site of Ga, with 3 P at 2.26 Å. A 4-fold site of P is empty, 2.29 Å from the P.", "v_Ga(+2) has a state in which atoms of the host have joined or left their sites to take the further holes, which isn't counted. It would lie under the less positive charges for a Fermi level below 0.35 eV.", "v_Ga(+3) has a state in which atoms of the host have joined or left their sites to take the further holes, which isn't counted. It would lie under the less positive charges for a Fermi level below 0.40 eV."]}, "run_times": ["search of many r²SCAN relaxations, four at a time, in the small cell, 9 runs (63 atoms): 726 to 2,417 s each on 16 vCPUs (AMD EPYC).", "r²SCAN relaxation, in the main cell, 60 runs: 4 to 16 s each on one H100.", "HSE06 band edges, in the primitive cell (2 atoms): 6 s on 32 vCPUs (AMD EPYC).", "r²SCAN band edges, in the primitive cell, 2 runs (2 atoms): 5 to 24 s each on 32 vCPUs (AMD EPYC).", "HSE06 relaxation, in the main cell, 14 runs: 10 to 51 s each on one H100.", "r²SCAN single point, in the main cell on 2×2×2 k-points, 14 runs: 7 to 13 s each on one H100.", "r²SCAN single point, in the main cell, 6 runs: 4 to 6 s each on one H100.", "r²SCAN relaxation, in the large cell, 6 runs: 11 to 30 s each on one H100."]}